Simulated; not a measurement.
{"formula": "BaAgScTe2Se", "space_group": "Cmcm", "property": "barrier to an ion's migration", "of": {"ion": "Ag", "charge": 1, "mechanism": "vacancy", "path": "the easiest"}, "method": {"name": "HSE06 in a supercell, on paths from nudged elastic bands in the learned potential PET-MAD", "program": "The DFT code, with UPET 0.3.1 and ASE 3.30 for the paths", "known_error": "In our tests on 21 barriers of charged defects in insulators, nearly all of them vacancies, HSE06 missed the measured one by 0.16 eV on average and was too low in 17, where r²SCAN missed by 0.13 eV."}, "notes": ["The barrier is the least energy, above the lowest form of one isolated vacancy, at which the hops that were found join into an endless path. The energy to make the vacancy, its binding to other defects, and zero-point motion are left out.", "The supercell has 72 atoms and repeats every 13.0 Å, with the crystal's lattice held. The vacancy is made by removing Ag⁺, against a uniform background charge, so no polaron goes with it. The lattice is r²SCAN+rVV10's, and HSE06's own could give another barrier. Nothing is added to HSE06 for the dispersion forces that the ground state's method has. The potential has no notion of charge, so its own energies may be those of another charge.", "The potential's own figures and the size corrections come from structures that the learned potential PET-MAD relaxed and DFT didn't. The potential was trained on r²SCAN, and has no notion of charge.", "Each energy has its own size correction, for the strain between the defect and its periodic copies, which the potential finds in a cell of 288 atoms.", "HSE06 samples the supercell's whole zone with a mesh of 4 k-points.", "The search follows a limited number of forms and hops, and can miss a lower path.", "Fixed settings of the search for hops, unless a run says otherwise: BFGS relaxes the defect's forms to 0.015 eV/Å or for 150 steps, whichever comes first. Each hop is first relaxed halfway along, in up to 5 of the roomiest ways past the atoms in between. Only hops that may bear on a barrier, and a few more, get a band, by one of those ways. Another way gets one only if its middle lies below that band's top, so a lower way can be missed. A band starts with 5 to 9 images between its ends, and has springs of 1 eV/Å² and the improved tangent. FIRE moves it to 0.3 eV/Å or for 25 steps, and then, with its top image climbing and looser limits for the others, to 0.04 eV/Å or for 80 steps. A band that passes a resting place is split there. A top image that hasn't settled is then moved on its own, by BFGS. A hop is given up if its ends relax to other places, if over 0.12 eV/Å is left on its top image, or if an atom jumps over 2.2 Å between images. In a larger cell BFGS relaxes each form and saddle to 0.01 eV/Å or for 110 steps, with a saddle kept from moving along its unstable mode, or along its band if none is found. It counts as lost there if its fastest atom's distance to one of its 4 nearest neighbours changes by over 0.3 Å. Any band still running 120 minutes into the search is stopped, and so is any relaxation at 180 minutes.", "Fixed settings of the denser bands in PET-MAD: up to 12 hops that still have no saddle, and may decide the easiest path or the barrier that was asked for, get such bands from two starts, and keep the lower. Those have 7 to 35 images between their ends, whatever number the run has set, and springs of 5 eV/Å². FIRE moves them whole for up to 250 steps, and only then do their top images climb, by BFGS. They are given up 220 minutes into the search, and in this potential the search's other two limits on time are 180 minutes longer than usual.", "Fixed settings of DFT's correction of a hop: it takes up to 10 quasi-Newton steps, which start from the potential's force constants and move no atom over 0.2 Å. They end once the next is predicted to change the energy by under 0.02 eV, or 0.06 after the last that is allowed, and that change is added. A saddle whose first forces reach 0.15 eV/Å (rms) is also tested by a step off it, if any step is left. HSE06 takes its own such steps after the semilocal functional's, from that one's geometry and force constants wherever it has settled the cell.", "The values leave out spin–orbit coupling.", "The remaining notes are on the crystal's structure and ground state.", "r²SCAN+rVV10 puts Cu's and Ag's filled d levels too high, so such a compound's gap is typically 0.6 to 1.1 eV too narrow, and can close.", "With spin–orbit coupling a gap in r²SCAN+rVV10 is usually too narrow, so it needn't be nearer the real one than the gap without."], "structure": {"cell": {"a": 4.347, "b": 14.564, "c": 10.768}, "sites": [["Ag", "4c", 0, 0.472, 0.25], ["Ba", "4c", 0, 0.7425, 0.25], ["Sc", "4a", 0, 0, 0], ["Te", "8f", 0, 0.3635, 0.0432], ["Se", "4c", 0, 0.0722, 0.25]], "relaxed_in": "r²SCAN+rVV10", "starting_structure": "a calculated one from the Open Quantum Materials Database"}, "values": {"barrier_eV": 0.95, "path_crosses_the_crystal": "along a", "hops_calculated_in_DFT": [{"between": "two Ag sites", "length_Å": 4.35, "direction": "along a", "saddle_above_the_lowest_form_eV": 0.95}], "neighbours_of_the_moving_ion": {"at_the_limiting_saddle": "1 Se at 2.51 Å and 4 Te at 2.91 to 3.24 Å", "nearest_other_atom_there": "Sc at 2.93 Å", "nearest_Se_there_had_they_not_moved": "2.09 Å", "nearest_Se_when_it_is_on_its_lattice_site": "2 at 2.62 Å"}, "size_correction_in_the_barrier_eV": 0.02, "by_the_learned_potential_alone": {"barrier_eV": 1.06, "energies_along_the_limiting_hop_without_size_correction_eV": [0.0, 0.2, 0.49, 0.78, 0.97, 1.04, 0.97, 0.78, 0.48, 0.19, 0.0], "limiting_hop_bows_by_Å": 0.7}}, "ground_state": {"method": "r²SCAN+rVV10", "program": "dft", "energy_above_hull_meV_per_atom": 46, "magnetic_order": "none"}, "notes_on_the_results": {"notes": ["For the vacancy, DFT's energy is that of a structure which the potential relaxed and DFT didn't, since DFT's forces on it were already small.", "For comparison, r²SCAN+rVV10 by the DFT code puts the limiting saddle 0.93 eV above the same form of the vacancy, with the same correction for the cell's size, where HSE06 has 0.95. r²SCAN+rVV10's forces were already small for the vacancy, which it left as the potential had relaxed it.", "On the vacancy as the potential had relaxed it, HSE06 found forces of 0.05 eV/Å (rms), for which the change from relaxing, under 0.02 eV, was only estimated. On the saddle as r²SCAN+rVV10 had relaxed it, HSE06 found forces of 0.05 eV/Å (rms), for which the change from relaxing, under 0.02 eV, was only estimated.", "Of 7 candidate hops, the potential has a finished band for each. With no correction for the cell's size, it has the limiting hop's top at 1.04 eV. The lowest hops that this calculation left to the potential are one of 6.97 Å, with its top at 2.09 eV by a path that bows 2.7 Å; one of 7.60 Å along ⟨110⟩, at 2.09 eV by a path that bows 3.6 Å; one of 9.77 Å in the ab plane, at 2.12 eV by a path that bows 3.3 Å.", "HSE06's barrier was sought only for the easiest path. In the semilocal functional, the easiest path takes 0.93 eV, and joining hops into one network in all three directions takes 1.91 eV, by a calculation that rests partly on structures which only the potential relaxed. As the potential relaxes it, the path of the 1.91 eV hop bows 3.6 Å, so there may be other ways between its ends, which weren't followed.", "In the supercell the potential has 1.04 eV for the saddle that limits its own easiest path, and on the same structures, with no atom moved, a second potential, PET-OMat, has 0.92 eV."]}, "run_times": {"this_property": ["HSE06 single point (12 atoms, 24 k-points): 10 s on 16 vCPUs (AMD EPYC).", "HSE06 single point, 2 runs (71 atoms, 4 k-points, charged cell): 2.2 to 4.2 min each on 32 vCPUs (Intel Xeon).", "r²SCAN+rVV10 single point (12 atoms, 24 k-points): 10 s on 4 vCPUs (Intel Xeon).", "r²SCAN+rVV10 single point, 3 runs (71 atoms, 4 k-points, charged cell): 15 to 37 s each on 16 vCPUs, summing to 85 s.", "The learned potential PET-MAD, relaxations and nudged elastic bands for a vacancy's hops, then single points of the smaller cell in PET-OMat (71 atoms, at least 7 paths, minima and saddles relaxed again with 287 atoms): 31 min on 16 vCPUs (Intel Xeon).", "The learned potential PET-MAD, finite-difference Hessian to precondition DFT's steps, 2 runs (71 atoms): 47 to 49 s each on 4 vCPUs (Intel Xeon).", "Together these used 12 vCPU-hours."]}}